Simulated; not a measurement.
{"property": "hyperfine couplings of a paramagnetic defect, as ESR and ENDOR would see them", "host": "bixbyite Y₂O₃", "formula": "Y2O3", "defect": "N on a site of O next to N on a site of O", "symbol": "N_O–N_O", "charge": -1, "spin_S": "1/2", "method": "Every coupling is calculated by DFT, and not measured, in the plane-wave PAW program VASP 6.6.1 (a patched build), with the tensors as in Szász, Hornos, Marsman and Gali (Phys. Rev. B 88, 075202). Each is under its method's name: the screened hybrid HSE06; DD-PBE0, an unscreened hybrid with a share of 1/ε∞ = 0.267 of exact exchange (with ε∞ from r²SCAN in our DFT code); the meta-GGA r²SCAN; or the GGA PBEsol. With less exact exchange a trapped carrier tends to spread further. The cell has 160 sites, on r²SCAN's lattice from our DFT code, with the Γ point alone, a cutoff of 400 eV and the PAW files N, O and Y_sv. The starting structure and the spin came from an earlier search over sites, shapes and spins, in r²SCAN and HSE06 in our DFT code. HSE06 relaxed it at that spin, aiming at forces under 0.05 eV/Å. Each method was then made self-consistent at that one structure and spin, from HSE06's orbitals. The contact term includes VASP's perturbative term for the core's polarisation at N and O, which VASP finds with a GGA's potential in every method. It leaves out the frozen core's polarisation at Y. The calculation is scalar-relativistic, with no spin–orbit coupling, and so has no g shift and no orbital term. It has no vibrations either. Nuclear spins, moments and abundances are from EasySpin's table, after Stone (IAEA INDC(NDS)-0658 and 0650).", "lab_check": "For nuclei other than transition-metal guests' own, the method passed its check against 73 measured couplings of 45 centres: HSE06's median error in a coupling's size was 7%, with 65 within 30%. DD-PBE0's was 7%, r²SCAN's 10% and PBEsol's 19%. HSE06's median error in 16 measured quadrupole couplings' sizes was 8%, and 58 of 71 centres had the point group of their source's model. Signs weren't checked, and many of the measured values were read from abstracts or from others' tables. Another 8 measured centres have no finished calculation.", "known_error": "In tests in HSE06 on a few centres, the largest coupling of the atom with the most spin changed by up to 7% in a cell twice as large (5 centres, in SiC, AlN, Si₃N₄ and HfO₂), by up to 3% with a higher cutoff and finer grids (9 centres), and by under 1% when relaxed further (10). In the first two of those tests, weaker couplings changed by up to 11% and 6%. All of those were at the Γ point. For five more centres in smaller cells of InGaZnO₄, In₂O₃ and ZnO, three of them at a mean-value point, the higher cutoff and finer grids changed none by over 4%. In narrower gaps the spin reaches further, and the errors are larger: for Se⁺ in Si, in PBEsol, 512 sites on a mesh changed the nearest Si's coupling by about 20%, and a weaker one by over a factor of two. Each PAW file was tested on a few small radicals or free ions, against all-electron X2C in PySCF in the same functional, with the coupling's operator by our own code. Each isotope below has VASP's error in a for the worst test with s-like spin, and for the worst with pure p or d spin, whose a comes from polarisation alone, where there was such a test. Those errors are percentages of the all-electron HSE06 value, and a positive one lies on the side away from zero. With p or d spin, much of r²SCAN's and PBEsol's difference from HSE06 in a is this error in the core's treatment, so b and the atoms' spins compare the functionals more fairly. The field gradients weren't tested in that way. Quadrupole couplings of B, Zn, Ga, Ge and In may be somewhat off. Searching 61 defects again, with three times the random moves, found a lower state at 7 of their 183 stable charges (4%).", "definitions": "Couplings are for H = S·A·I, with the state's whole spin S, and include the sign of the isotope's magnetic moment. The isotropic part a is the contact term. The axial part b is half of the dipolar principal value of largest size, so an axial tensor has a + 2b along its axis and a − b across it. At g = 2, 28.0 MHz splits a line by 1 mT. Vzz is the electric field gradient's principal value of largest size, and η is |Vxx − Vyy|/|Vzz|. In the methods other than HSE06, b and Vzz are from the principal values whose axes lie nearest to HSE06's. An atom's spin is the net spin, in electrons, of all the space that is nearer to it than to any other atom, so a vacancy's is shared among its neighbours. The parts by angular momentum are those within its PAW sphere, which misses much of a diffuse orbital and can take in some of a neighbour's. Places are in Å from the defect's middle. They and the axes are in the Cartesian frame of the primitive cell below. A small v is a vacancy.", "notes": ["In the search this charge was never the lowest, at any Fermi level in the gap, so it would be seen only out of equilibrium, as after light or irradiation."], "structure_in_HSE06": {"in_words": "One N lies on a 4-fold site of O, with 4 Y at 2.25 to 2.35 Å. One N lies on a 4-fold site of O, with 4 Y at 2.26 to 2.35 Å. Those two atoms are 2.97 Å apart.", "atoms_as_element_x_y_z_spin": ["N -1.01 -1.09 0.00 0.47", "N 1.01 1.09 0.00 0.47", "Y 0.00 0.00 -1.70 -0.02", "Y -2.63 -0.32 1.39 0.00", "Y 2.63 0.32 1.40 0.00", "Y 0.01 -2.61 1.38 0.00", "Y -0.01 2.61 1.38 0.00", "Y -2.28 -2.61 -1.26 0.03", "Y 2.28 2.61 -1.26 0.03", "O 3.93 1.61 -0.10 0.01", "O -3.94 -1.61 -0.10 0.01", "O 1.38 1.60 2.92 0.00", "O -1.38 -1.60 2.92 0.00", "O 1.48 4.03 0.35 0.01", "O -1.48 -4.03 0.35 0.01", "O 1.51 1.29 -2.95 0.00", "O -1.51 -1.29 -2.95 0.00"]}, "spin_on_all_atoms_by_element": {"HSE06": {"N": 0.95, "O": 0.04, "Y": 0.02}, "DD-PBE0": {"N": 0.95, "O": 0.03, "Y": 0.02}, "r²SCAN": {"N": 0.92, "O": 0.05, "Y": 0.02}, "PBEsol": {"N": 0.87, "O": 0.08, "Y": 0.04}}, "isotopes": {"¹⁴N": {"I": "1", "γ/2π_MHz/T": 3.078, "Q_barn": 0.02044, "natural_abundance_percent": 99.632, "tests_on_radicals": {"with s-like spin": {"all_electron_a_in_HSE06_MHz": 127, "VASP's_error_percent": {"HSE06": 2, "r²SCAN": 13, "PBEsol": 5}}, "with pure p spin": {"all_electron_a_in_HSE06_MHz": 26.2, "VASP's_error_percent": {"HSE06": 6, "r²SCAN": 67, "PBEsol": 22}}, "VASP's_error_in_b_in_HSE06_percent": 3}}, "⁸⁹Y": {"I": "1/2", "γ/2π_MHz/T": -2.095, "natural_abundance_percent": 100.0, "tests_on_radicals": {"with pure d spin": "none", "with s-like spin": {"all_electron_a_in_HSE06_MHz": -782, "VASP's_error_percent": {"HSE06": 3, "r²SCAN": 4, "PBEsol": 3}}, "VASP's_error_in_b_in_HSE06_percent": 8}}, "¹⁷O": {"I": "5/2", "γ/2π_MHz/T": -5.774, "Q_barn": -0.0256, "natural_abundance_percent": 0.038, "tests_on_radicals": {"with s-like spin": {"all_electron_a_in_HSE06_MHz": -275, "VASP's_error_percent": {"HSE06": 3, "r²SCAN": 15, "PBEsol": 6}}, "with pure p spin": {"all_electron_a_in_HSE06_MHz": -58.8, "VASP's_error_percent": {"HSE06": 5, "r²SCAN": 69, "PBEsol": 19}}, "VASP's_error_in_b_in_HSE06_percent": 2}}}, "about_the_shells": "No symmetry was imposed on the runs. The approximate point group has those of the crystal's operations that keep the nearby atoms within 0.07 Å (0.2 Å in a flexible network, if its bonds match), and the main spins and their couplings within 15%, in HSE06 or on a mesh if one was run. Spins and tensors are averaged over it, since the supercell and its k-point often have less symmetry than the defect. Where they split like nuclei by more than that, the group found is too low. A shell is the nuclei of one element that lie about as far from the defect's middle and whose principal values match within about 5% of the largest, by symmetry or by chance. Its values are their mean, and its place, neighbours and axis are those of one of them. Only the defect's own atoms, those with the most spin and the most strongly coupled are given, and none that lies nearly as close to the defect's image in the next cell. The values are for one frozen structure, whose spin can be gathered on fewer atoms than ESR finds. A real centre that hops or tunnels between like distortions shows their average, and one on another of the host's sites may differ.", "approximate_point_group": "C2", "shells": [{"nucleus": "¹⁴N", "count": 2, "role": "the defect's own and the one with the most spin in HSE06", "place_Å": "-1.01 -1.09 0.00", "neighbours": "4 Y at 2.25 to 2.35 Å", "spin_on_each_atom": {"HSE06": 0.473, "DD-PBE0": 0.476, "r²SCAN": 0.462, "PBEsol": 0.437}, "spin_in_its_sphere_in_HSE06": {"s": 0.013, "p": 0.315}, "isotropic_a_MHz": {"HSE06": 18.5, "DD-PBE0": 18.7, "r²SCAN": 29.1, "PBEsol": 13.7}, "core's_part_of_a_in_HSE06_MHz": -22.6, "axial_b_MHz": {"HSE06": 21.7, "DD-PBE0": 21.8, "r²SCAN": 21.4, "PBEsol": 19.0}, "principal_values_in_HSE06_MHz": [61.9, -3.43, -2.79], "axis_of_b_in_HSE06": "0.63 0.69 0.36", "quadrupole_coupling_eQVzz/h_MHz": {"HSE06": 3.7, "DD-PBE0": 3.73, "r²SCAN": 3.53, "PBEsol": 3.27}, "η_in_HSE06": 0.3}, {"nucleus": "⁸⁹Y", "count": 2, "place_Å": "-2.28 -2.61 -1.26", "from_the_nearest_atom_with_the_most_spin_Å": 2.35, "neighbours": "5 O at 2.25 to 2.35 Å and 1 N at 2.35 Å", "spin_on_each_atom": {"HSE06": 0.027, "DD-PBE0": 0.027, "r²SCAN": 0.026, "PBEsol": 0.027}, "spin_in_its_sphere_in_HSE06": {"s": 0.005, "p": 0.026, "d": 0.025, "f": 0.006}, "isotropic_a_MHz": {"HSE06": -28.0, "DD-PBE0": -28.5, "r²SCAN": -27.5, "PBEsol": -23.1}, "axial_b_MHz": {"HSE06": -5.08, "DD-PBE0": -5.09, "r²SCAN": -5.18, "PBEsol": -5.02}, "principal_values_in_HSE06_MHz": [-38.2, -23.0, -22.9], "axis_of_b_in_HSE06": "0.55 0.64 0.53"}, {"nucleus": "⁸⁹Y", "count": 1, "place_Å": "0.00 0.00 -1.70", "from_the_nearest_atom_with_the_most_spin_Å": 2.25, "neighbours": "2 N at 2.25 to 2.26 Å and 4 O at 2.30 to 2.35 Å", "spin_on_each_atom": {"HSE06": -0.022, "DD-PBE0": -0.022, "r²SCAN": -0.019, "PBEsol": -0.013}, "spin_in_its_sphere_in_HSE06": {"s": -0.003, "p": -0.006, "d": -0.02, "f": 0.005}, "isotropic_a_MHz": {"HSE06": 12.9, "DD-PBE0": 13.3, "r²SCAN": 11.2, "PBEsol": 9.33}, "axial_b_MHz": {"HSE06": 0.17, "DD-PBE0": 0.17, "r²SCAN": 0.18, "PBEsol": 0.26}, "principal_values_in_HSE06_MHz": [13.3, 12.9, 12.6], "axis_of_b_in_HSE06": "-0.69 0.73 0.00"}, {"nucleus": "¹⁷O", "count": 2, "place_Å": "3.92 3.69 -2.42", "from_the_nearest_atom_with_the_most_spin_Å": 4.59, "neighbours": "4 Y at 2.28 to 2.32 Å", "spin_on_each_atom": {"HSE06": 0.009, "DD-PBE0": 0.008, "r²SCAN": 0.011, "PBEsol": 0.014}, "spin_in_its_sphere_in_HSE06": {"s": 0.001, "p": 0.007}, "isotropic_a_MHz": {"HSE06": -4.02, "DD-PBE0": -3.99, "r²SCAN": -4.79, "PBEsol": -4.31}, "core's_part_of_a_in_HSE06_MHz": 1.19, "axial_b_MHz": {"HSE06": -1.49, "DD-PBE0": -1.44, "r²SCAN": -1.81, "PBEsol": -2.11}, "principal_values_in_HSE06_MHz": [-7.01, -2.54, -2.52], "axis_of_b_in_HSE06": "0.80 0.41 -0.43", "quadrupole_coupling_eQVzz/h_MHz": {"HSE06": -0.72, "DD-PBE0": -0.73, "r²SCAN": -0.78, "PBEsol": -0.7}, "η_in_HSE06": 0.75}, {"nucleus": "⁸⁹Y", "count": 2, "place_Å": "-2.63 -0.32 1.39", "from_the_nearest_atom_with_the_most_spin_Å": 2.28, "neighbours": "5 O at 2.24 to 2.37 Å and 1 N at 2.28 Å", "spin_on_each_atom": {"HSE06": -0.003, "DD-PBE0": -0.003, "r²SCAN": -0.003, "PBEsol": 0.0}, "spin_in_its_sphere_in_HSE06": {"s": -0.001, "p": -0.001, "d": -0.004, "f": 0.001}, "isotropic_a_MHz": {"HSE06": 4.03, "DD-PBE0": 4.14, "r²SCAN": 3.86, "PBEsol": 3.07}, "axial_b_MHz": {"HSE06": -0.3, "DD-PBE0": -0.3, "r²SCAN": -0.32, "PBEsol": -0.34}, "principal_values_in_HSE06_MHz": [4.48, 4.17, 3.43], "axis_of_b_in_HSE06": "0.76 0.63 0.14"}, {"nucleus": "¹⁷O", "count": 2, "place_Å": "3.93 1.61 -0.10", "from_the_nearest_atom_with_the_most_spin_Å": 2.97, "neighbours": "4 Y at 2.25 to 2.37 Å", "spin_on_each_atom": {"HSE06": 0.007, "DD-PBE0": 0.007, "r²SCAN": 0.008, "PBEsol": 0.01}, "spin_in_its_sphere_in_HSE06": {"p": 0.005}, "isotropic_a_MHz": {"HSE06": -1.22, "DD-PBE0": -1.22, "r²SCAN": -1.66, "PBEsol": -0.87}, "core's_part_of_a_in_HSE06_MHz": 0.9, "axial_b_MHz": {"HSE06": -1.31, "DD-PBE0": -1.28, "r²SCAN": -1.49, "PBEsol": -1.64}, "principal_values_in_HSE06_MHz": [-3.84, 0.13, 0.04], "axis_of_b_in_HSE06": "0.95 0.25 -0.21", "quadrupole_coupling_eQVzz/h_MHz": {"HSE06": -0.67, "DD-PBE0": -0.68, "r²SCAN": -0.74, "PBEsol": -0.62}, "η_in_HSE06": 0.74}, {"nucleus": "¹⁷O", "count": 2, "place_Å": "1.48 4.03 0.35", "from_the_nearest_atom_with_the_most_spin_Å": 2.99, "neighbours": "4 Y at 2.25 to 2.32 Å", "spin_on_each_atom": {"HSE06": 0.006, "DD-PBE0": 0.006, "r²SCAN": 0.007, "PBEsol": 0.009}, "spin_in_its_sphere_in_HSE06": {"p": 0.005}, "isotropic_a_MHz": {"HSE06": -1.32, "DD-PBE0": -1.32, "r²SCAN": -1.72, "PBEsol": -0.93}, "core's_part_of_a_in_HSE06_MHz": 0.83, "axial_b_MHz": {"HSE06": -1.2, "DD-PBE0": -1.18, "r²SCAN": -1.36, "PBEsol": -1.49}, "principal_values_in_HSE06_MHz": [-3.72, -0.14, -0.09], "axis_of_b_in_HSE06": "0.06 1.00 0.02", "quadrupole_coupling_eQVzz/h_MHz": {"HSE06": -0.83, "DD-PBE0": -0.85, "r²SCAN": -0.93, "PBEsol": -0.81}, "η_in_HSE06": 0.33}, {"nucleus": "⁸⁹Y", "count": 2, "place_Å": "-0.01 2.61 1.38", "from_the_nearest_atom_with_the_most_spin_Å": 2.29, "neighbours": "1 N at 2.29 Å and 5 O at 2.29 to 2.34 Å", "spin_on_each_atom": {"HSE06": -0.003, "DD-PBE0": -0.004, "r²SCAN": -0.002, "PBEsol": 0.001}, "spin_in_its_sphere_in_HSE06": {"s": -0.001, "p": -0.002, "d": -0.003, "f": 0.001}, "isotropic_a_MHz": {"HSE06": 3.05, "DD-PBE0": 3.18, "r²SCAN": 2.68, "PBEsol": 1.82}, "axial_b_MHz": {"HSE06": -0.27, "DD-PBE0": -0.28, "r²SCAN": -0.29, "PBEsol": -0.29}, "principal_values_in_HSE06_MHz": [3.37, 3.27, 2.5], "axis_of_b_in_HSE06": "0.40 0.89 -0.22"}], "agreement_between_methods": {"about": "Each is against HSE06. The overlap is 1 − Σ|s − s′|/Σ(|s| + |s′|) over all atoms, and is 1 where their spins are the same. The counts and the mean are over the shells above that have a principal value of 5 MHz or more in HSE06, and the mean is of the changes' sizes, in the principal value whose axis lies nearest to that of HSE06's largest. DD-PBE0 has nearly HSE06's share of exact exchange in this host, so their agreement is little test.", "DD-PBE0": {"overlap_of_the_atoms'_spins": 0.99, "shells_with_the_same_sign_of_a": "4 of 4", "same_strongest_shell": true, "mean_change_in_the_largest_principal_value_percent": 2}, "r²SCAN": {"overlap_of_the_atoms'_spins": 0.98, "shells_with_the_same_sign_of_a": "4 of 4", "same_strongest_shell": true, "mean_change_in_the_largest_principal_value_percent": 12}, "PBEsol": {"overlap_of_the_atoms'_spins": 0.93, "shells_with_the_same_sign_of_a": "4 of 4", "same_strongest_shell": true, "mean_change_in_the_largest_principal_value_percent": 19}}, "host_crystal": {"space_group": "Ia-3", "primitive_cell_Å": ["5.3045 5.3045 5.3045", "5.3045 -5.3045 -5.3045", "-5.3045 5.3045 -5.3045"], "supercell_matrix": [[-1, 1, 0], [0, -1, 1], [1, 2, 1]], "nearest_image_Å": 15}, "run_times": ["a rough start in PBEsol or PBEsol+U, an HSE06 relaxation, and the couplings in HSE06 and then in the three other methods, in VASP (160 atoms): 3,149 s on 32 vCPUs (Intel Xeon)."]}